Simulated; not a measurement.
{"material": "amorphous Si₈₉Ge₁₁ oxide", "nominal_atomic_percent": {"Ge": 3.67, "O": 66.67, "Si": 29.67}, "how_its_cells_were_made": "The learned potential PET-MAD-S 1.6 cooled 6 melts of about 100 atoms (starting temperature 4400 to 4500 K) at 97 to 99 K/ps, with its pressure corrected to DFT's, to 45% of their starting temperature, and then to 300 K in a few ps. VASP, in r²SCAN+rVV10 without spin, then relaxed each glass's atoms and volume at 0 K. Springs kept the hot anions from pairing. So fast a quench leaves more disorder than a real glass has, and the composition may really crystallise or unmix.", "cells": 6, "density": {"method": "The volume that VASP's r²SCAN+rVV10 gave after the learned potential's quench.", "known_error": "It was 4% from the measured density (root mean square) in 45 oxide glasses and dense films.", "g_per_cm3": 2.39}, "thermal_conductivity": {"method": "Calculated by the harmonic theory of Allen and Feldman, in r²SCAN+rVV10 without spin, by our plane-wave PAW DFT code. That relaxed each cell's atoms again at its volume, to 0.003 eV/Å, and found its force constants by perturbation theory, at 500 eV and Γ. They were interpolated to 4×4×4 wavevectors, with the long-ranged forces of the Born charges. A mode's diffusivity sums its couplings to the others by the heat flux, and we gave that sum's delta function a Gaussian's standard deviation of 1.5 meV, which is four spacings of the lower half of the modes. The modes have Bose–Einstein statistics, and the structure is frozen at every temperature. Anharmonicity, the long free paths of sound waves, any electrons' heat and a film's interfaces are left out.", "known_error": "It usually reads low, and it failed its check on films. For about 55 bulk oxide glasses at room temperature, it gave a median 0.8 of the measured value, and 0.65 to 1.1 for eight in ten. About a quarter of those were measured as diffusivities, which we multiplied by our own heat capacities. For 19 oxide and nitride films the median was 0.8 too, but that range was 0.5 to 1.6, and it predicted the changes between one laboratory's films no better than assuming none. In–Zn and In–Ga–Zn oxides read 0.45 to 0.75, and no oxide of Hf or Zr could be checked. Other temperatures are nearly unchecked, and the cold values can be much lower still, as Si₃N₄'s was at 100 K.", "numerical_tests": "In tests on three to fourteen oxide cells each, other k-points, a higher cutoff or HSE06 moved the value at 300 K by under 2%. Twice the atoms moved Al₂O₃'s by 2%, and SiO₂'s by −1 ± 8%. VASP's force constants, with our own sum, agreed within 3% in two cells.", "cautions": ["Some of these results are doubtful; see the notes after them."], "at_300_k_w_per_m_k": 0.86, "its_standard_error_over_the_cells": 0.03, "by_cell_at_300_k_w_per_m_k": {"1": 0.923, "2": 0.978, "3": 0.801, "4": 0.829, "5": 0.864, "6": 0.767}, "thermal_diffusivity_at_300_k_mm2_per_s": 0.521, "by_temperature_w_per_m_k": {"100 K": 0.449, "150 K": 0.612, "200 K": 0.722, "250 K": 0.801, "300 K": 0.86, "400 K": 0.942, "500 K": 0.994, "600 K": 1.03}, "notes_on_the_results": {"cautions": ["In cell 5, some interpolated modes away from Γ are imaginary, and are left out."]}}, "minimum_thermal_conductivity": {"method": "Cahill and Pohl's formula, for comparison, with the speeds of sound from Voigt's averages of VASP's r²SCAN+rVV10 elastic constants. For those a learned potential proposed how the ions follow a strain.", "known_error": "For about 75 oxides and nitrides, the value at 300 K was a median 1.0 times the measured one, and 0.7 to 1.6 for eight in ten. Such cells' Young's moduli average about a fifth under the measured ones, so the speeds are probably a tenth low.", "longitudinal_and_transverse_speeds_km_per_s": [5.53, 3.37], "at_300_k_w_per_m_k": 0.99, "at_high_temperature_w_per_m_k": 1.1}, "thermodynamics": {"method": "Our harmonic sums over the same r²SCAN+rVV10 modes of our DFT code, at constant volume.", "known_error": "They weren't checked against measurements. They leave out anharmonicity, expansion, the glass transition and the configurational entropy.", "heat_capacity_j_per_g_k": {"100 K": 0.25, "150 K": 0.39, "200 K": 0.508, "250 K": 0.607, "300 K": 0.69, "400 K": 0.818, "500 K": 0.905, "600 K": 0.965}, "vibrational_entropy_at_300_k_j_per_k_and_mole_of_atoms": 14.5, "zero_point_energy_mev_per_atom": 102.0}, "vibrations": {"method": "Our sums over the same harmonic r²SCAN+rVV10 modes and Allen–Feldman diffusivities of our DFT code, with the cells pooled. A participation ratio is 1 where all atoms share a mode's energy equally.", "known_error": "They weren't checked against measurements. In four cells of various glasses, VASP's wavenumbers agreed within about 5 cm⁻¹ (root mean square). So small a cell describes the lowest band poorly, and overstates a localised mode's participation ratio.", "columns": ["per cent of the modes", "their mean diffusivity in mm²/s", "per cent of the conductivity at 300 K", "their mean participation ratio at Γ", "per cent of the infrared intensity at Γ, by the Born charges of every cell"], "by_wavenumber_per_cm": {"0 to 100": [6.5, 0.954, 19.8, 0.46, 0.0], "100 to 200": [11.4, 0.833, 29.1, 0.49, 0.3], "200 to 300": [12.3, 0.576, 20.3, 0.47, 1.2], "300 to 400": [13.2, 0.416, 14.0, 0.48, 4.4], "400 to 500": [11.4, 0.301, 7.7, 0.45, 9.4], "500 to 600": [5.1, 0.232, 2.2, 0.37, 2.7], "600 to 700": [5.3, 0.272, 2.2, 0.32, 2.3], "700 to 800": [6.4, 0.276, 2.1, 0.29, 4.0], "800 to 900": [6.8, 0.146, 1.0, 0.21, 6.7], "900 to 1000": [4.1, 0.068, 0.2, 0.08, 15.6], "1000 to 1100": [8.4, 0.166, 0.7, 0.2, 39.6], "1100 to 1200": [6.8, 0.257, 0.7, 0.2, 10.4], "1200 to 1300": [2.2, 0.19, 0.1, 0.08, 3.2], "1300 to 1400": [0.1, 0.03, 0.0, 0.02, 0.1]}}, "dielectric_response": {"method": "Perturbation theory in r²SCAN+rVV10 by our DFT code, on a shifted 2×2×2 mesh, with the ions' part from the harmonic modes at Γ. One soft mode can dominate that part in a cell, so these are medians over every cell.", "known_error": "These weren't themselves checked against measurements. In 356 oxide cells both constants were a median 2% above those of a method in VASP, whose static constant erred by about 25% against measured oxides. That one was 1.6 to 1.8 times too high for five of nine films with much La or Zr, and only 0.4 to 0.6 of the four highest measured constants, those of Nb₂O₅, SrTa₂O₆, LaLuO₃ and a bismuth borate.", "electronic_dielectric_constant": 2.2, "static_dielectric_constant": 4.04, "mean_born_charges_e": {"Ge": 3.18, "O": -1.6, "Si": 3.21}}, "run_times": ["r²SCAN+rVV10 relaxation, perturbation theory with a field and Allen–Feldman sums in our DFT code, 6 runs (99 to 102 atoms): 425 to 537 s each on 16 vCPUs (AMD EPYC)."]}